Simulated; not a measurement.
{"formula": "MgBe2S3", "space_group": "Cc", "property": "band gap", "method": {"name": "HSE06, without phonons or spin–orbit coupling, but for the values that name the coupling", "program": "dft"}, "notes": ["Coordinates of k are in the reciprocal axes of the conventional cell."], "values": {"band_gap_eV": 4.11, "gap_type": "indirect", "valence_top_at": "Γ", "conduction_bottom_at": "zone-boundary point k = (0, 1, 0)", "least_direct_gap_eV": 4.39, "least_direct_gap_at": "zone-boundary point k = (0, 1, 0)", "band_gap_with_spin_orbit_eV": 4.09}, "structure": {"cell": {"a": 6.264, "b": 10.977, "c": 6.203, "beta": 108.31}, "sites": [["Mg", "4a", 0, 0.0883, 0], ["Be", "4a", 0.0028, 0.4168, 0.994], ["Be", "4a", 0.4956, 0.243, 0.9931], ["S", "4a", 0.3538, 0.3978, 0.0944], ["S", "4a", 0.3583, 0.2302, 0.627], ["S", "4a", 0.4072, 0.0803, 0.1303]], "relaxed_in": "r²SCAN", "starting_structure": "a calculated one from the Alexandria database"}, "ground_state": {"method": "r²SCAN", "program": "dft", "energy_above_hull_meV_per_atom": 66, "band_gap_eV": 3.61, "magnetic_order": "none"}, "notes_on_the_results": {"notes": ["The gap with spin–orbit coupling is HSE06's, less the 0.02 eV that the coupling takes from the gap in r²SCAN on this structure."], "on_the_method": {"known_error": "In our tests on crystals other than halides to which it gave 4 to 6 eV, HSE06 missed 14 measured band gaps by 0.4 eV on average, nearly always too narrow, and 28 edges of absorption by as much, either way."}}, "run_times": {"this_property": ["HSE06 single point with band energies (12 atoms, 3×3×3 k-mesh, bands at 4 k-points): 9 s on 16 vCPUs (AMD EPYC).", "r²SCAN+SOC single point with band energies (12 atoms, 60 k-points, with a search for the band edges over many further k-points): 22 s on 16 vCPUs (AMD EPYC).", "Together these used 8.3 vCPU-minutes.", "Of these, the runs added for a study of the band edges with spin–orbit coupling (methods run: r²SCAN+SOC) used 5.9 vCPU-minutes.", "A calculation may also rest on runs that weren't added for it."]}}